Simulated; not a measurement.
{"formula": "Hf2Au2In", "space_group": "P4_2/mnm", "property": "Bader charges", "method": {"name": "r²SCAN, with Bader's analysis of the density", "program": "our DFT code", "known_error": "In our tests on over 100 crystals, our DFT code's and VASP's mean charges of an element differed by 0.01 e in the median, and by about 0.3 e at most, in perchlorates, where our DFT code's match a calculation with all the electrons."}, "notes": ["A Bader charge is not an oxidation state: in a salt it's usually smaller, and in an alloy it also counts how the atoms share the space.", "Our own script averages the atoms' charges, and gives any maximum of the density on a bond between two like atoms of a non-metal or metalloid to those atoms.", "Electrons between the atoms, as in an electride, count as an atom's unless the density has a maximum there.", "The values leave out spin–orbit coupling."], "values": {"mean_charges_e": {"Hf": 1.69, "Au": -1.65, "In": -0.09}, "mean_basin_volumes_Å3": {"Hf": 14.6, "Au": 23.9, "In": 22.4}}, "structure": {"cell": {"a": 7.548, "c": 6.978}, "sites": [["Hf", "4f", 0.1483, 0.1483, 0], ["Hf", "4g", 0.304, 0.696, 0], ["Au", "8j", 0.3708, 0.3708, 0.2067], ["In", "4d", 0, 0.5, 0.25]], "relaxed_in": "r²SCAN", "starting_structure": "a calculated one from the Open Quantum Materials Database"}, "ground_state": {"method": "r²SCAN", "program": "our DFT code", "energy_above_hull_meV_per_atom": 23, "magnetic_order": "none"}, "run_times": {"this_property": ["Our DFT code, r²SCAN single point with Bader charges (20 atoms, 250 k-points): 33 s on 16 vCPUs (AMD EPYC)."]}}